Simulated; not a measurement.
{"formula": "Cs2PoBr6", "space_group": "Fm-3m", "property": "electric field gradients and quadrupole couplings", "method": {"name": "r²SCAN+rVV10", "program": "dft", "known_error": "In our tests on 74 crystals, 83 quadrupole couplings of various elements lay typically 10% from the measured ones, and within 25% four times in five, though small ones can be far off."}, "notes": ["The gradients are for atoms at rest. Vzz is the tensor's principal value of largest size. A coupling is the size of eQVzz/h, for the isotope's tabulated quadrupole moment Q (Stone, IAEA, INDC(NDS)-0833, 2021).", "Spin–orbit coupling is left out, which can move the gradients at and beside Po. In our tests it moved some heavy elements' by next to nothing, and Bi's in Bi₂Se₃ by over half.", "The remaining notes are on the crystal's structure and ground state.", "Nearly all the compounds of Po from which the hull is built are copies of like elements' compounds, so a missing competing phase is likelier than usual.", "Without spin–orbit coupling, the gap in r²SCAN+rVV10 of a compound of Pb, Bi or Po can be far wider than the real one, as it is in PbTe and Bi₂Te₃.", "With spin–orbit coupling a gap in r²SCAN+rVV10 is usually too narrow, so it needn't be nearer the real one than the gap without."], "structure": {"cell": {"a": 10.953}, "sites": [["Cs", "8c", 0.25, 0.25, 0.25], ["Po", "4a", 0, 0, 0], ["Br", "24e", 0.2526, 0, 0]], "relaxed_in": "r²SCAN+rVV10", "starting_structure": "a calculated one from the Materials Cloud three-dimensional crystals database, as copied in the data set Massive Atomic Diversity"}, "values": {"sites": {"Cs": {"Vzz_1e21_V_per_m2": 0.0}, "Po": {"Vzz_1e21_V_per_m2": 0.0}, "Br": {"Vzz_1e21_V_per_m2": 32.6, "asymmetry": 0.0, "Vzz_axis": "along ⟨100⟩ (towards a neighbouring Po)", "isotope": "79Br", "quadrupole_coupling_size_MHz": 243, "highest_NQR_line_MHz": 122}}}, "ground_state": {"method": "r²SCAN+rVV10", "program": "dft", "energy_above_hull_meV_per_atom": 0, "magnetic_order": "none"}, "notes_on_the_results": {"notes": ["Among the atoms of Br, Vzz lies along 3 different directions.", "By Löwdin's projections, Br's p orbital along the axis of Vzz holds 1.59 electrons, and the two across it 1.88 each on average. These counts move charge from anions to cations, so they compare only between sites with like neighbours, and to about 0.03 electron. In our tests such counts followed large changes of a gradient, but not always those of about 10%."]}, "run_times": {"this_property": ["r²SCAN+rVV10 single point with electric field gradients (9 atoms, 5×5×5 k-mesh): 12 s on 4 vCPUs (AMD EPYC).", "r²SCAN+rVV10 single point (9 atoms, 5×5×5 k-mesh): 14 s on 4 vCPUs (AMD EPYC).", "Together these used 1.7 vCPU-minutes."]}}